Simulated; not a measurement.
{"formula": "KUTaS6", "space_group": "P312", "property": "electric field gradients and quadrupole couplings", "method": {"name": "r²SCAN+rVV10", "program": "dft", "known_error": "In our tests on 74 crystals, 83 quadrupole couplings of various elements lay typically 10% from the measured ones, and within 25% four times in five, though small ones can be far off."}, "notes": ["The gradients are for atoms at rest. Vzz is the tensor's principal value of largest size. A coupling is the size of eQVzz/h, for the isotope's tabulated quadrupole moment Q (Stone, IAEA, INDC(NDS)-0833, 2021). The gradients are calculated with harder PAW data than usual, which can change the gradients at elements other than U by about a tenth.", "Spin–orbit coupling is left out, which can move the gradients at and beside U and Ta. In our tests it moved some heavy elements' by next to nothing, and Bi's in Bi₂Se₃ by over half.", "The remaining notes are on the crystal's structure and ground state.", "The gap in r²SCAN+rVV10 is typically 20 to 30% too narrow, by our tests.", "With spin–orbit coupling a gap in r²SCAN+rVV10 is usually too narrow, so it needn't be nearer the real one than the gap without."], "values": {"sites": {"K": {"Vzz_1e21_V_per_m2": -0.65, "asymmetry": 0.0, "isotope": "39K", "quadrupole_coupling_size_MHz": 0.947, "highest_NQR_line_MHz": 0.473}, "U": {"Vzz_1e21_V_per_m2": -5.74, "asymmetry": 0.0, "Vzz_axis": "along c"}, "Ta": {"Vzz_1e21_V_per_m2": -12.1, "asymmetry": 0.0, "isotope": "181Ta", "quadrupole_coupling_size_MHz": 927, "highest_NQR_line_MHz": 199}, "S": {"Vzz_1e21_V_per_m2": 2.6, "asymmetry": 0.64, "isotope": "33S", "quadrupole_coupling_size_MHz": 4.37, "highest_NQR_line_MHz": 2.33}}}, "structure": {"cell": {"a": 6.481, "c": 6.747}, "sites": [["K", "1a", 0, 0, 0], ["U", "1d", "1/3", "2/3", 0.5], ["Ta", "1f", "2/3", "1/3", 0.5], ["S", "6l", 0.3883, 0.012, 0.2847]], "relaxed_in": "r²SCAN+rVV10", "starting_structure": "a calculated one from the Alexandria database"}, "ground_state": {"method": "r²SCAN+rVV10", "program": "dft", "energy_above_hull_meV_per_atom": 92, "magnetic_order": "none"}, "run_times": {"this_property": ["r²SCAN+rVV10 single point with electric field gradients (9 atoms, 192 k-points, 800 eV cutoff): 63 s on 4 vCPUs (AMD EPYC)."]}}